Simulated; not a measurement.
{"formula": "Ag2MgGeSe4", "space_group": "I-4", "property": "shifts of the vibrations at Γ with pressure", "method": {"name": "harmonic modes at Γ, from force constants by displacements in r²SCAN+rVV10, in cells with 2% less and more volume, with the shape and atoms relaxed", "program": "The DFT code, with our own scripts for the modes and their slopes", "known_error": "In our tests on 14 insulators without moments, half of 62 measured slopes, all under 10 cm⁻¹ per GPa, were met within 0.4, and nine in ten within 1.1."}, "notes": ["A Grüneisen parameter is −d ln ν/d ln V, and a slope is that times the frequency over the bulk modulus, both at zero pressure and 0 K.", "Under 50 cm⁻¹ neither a Grüneisen parameter nor a slope counts as a value, since a small error in the forces can change them much.", "In our tests, two codes' Grüneisen parameters differed by up to 0.15 for lines above 170 cm⁻¹, and mostly by up to 0.4 for those from 90 to 150, and none under 90 was compared. For a line near 90 cm⁻¹ that pressure softens fast, they were −5.9 and −4.4.", "Polar modes are taken at their transverse frequencies.", "The remaining notes are on the crystal's structure and ground state.", "r²SCAN+rVV10 puts Cu's and Ag's filled d levels too high, so such a compound's gap is typically 0.6 to 1.1 eV too narrow, and can close."], "caution": "Some of these results are doubtful; see the notes after them.", "structure": {"cell": {"a": 5.997, "c": 11.311}, "sites": [["Ag", "2a", 0, 0, 0], ["Ag", "2c", 0, 0.5, 0.25], ["Mg", "2b", 0, 0, 0.5], ["Ge", "2d", 0, 0.5, 0.75], ["Se", "8g", 0.2252, 0.2665, 0.63]], "relaxed_in": "r²SCAN+rVV10", "starting_structure": "a calculated one from the Alexandria database"}, "values": {"highest_mode_slope_cm-1_per_GPa": 9.3, "highest_mode_gruneisen_parameter": 1.77, "least_gruneisen_parameter_of_modes_from_50_cm-1": -0.6, "modes": [{"frequency_cm-1": 14, "symmetry": "E", "allowed_in": "Raman and infrared", "gruneisen_parameter": null, "slope_cm-1_per_GPa": null, "kinetic_energy_and_motion": "Ag 64%, Se 33%"}, {"frequency_cm-1": 53, "symmetry": "B", "allowed_in": "Raman and infrared", "gruneisen_parameter": 0.2, "slope_cm-1_per_GPa": 0.2, "kinetic_energy_and_motion": "Ag 80%"}, {"frequency_cm-1": 57, "symmetry": "B", "allowed_in": "Raman and infrared", "gruneisen_parameter": -0.6, "slope_cm-1_per_GPa": -0.6, "kinetic_energy_and_motion": "Ag 46%, Se 34%"}, {"frequency_cm-1": 82, "symmetry": "E", "allowed_in": "Raman and infrared", "gruneisen_parameter": 0.2, "slope_cm-1_per_GPa": 0.3, "kinetic_energy_and_motion": "Se 39%, Ag 37%, Ge 16%"}, {"frequency_cm-1": 130, "symmetry": "E", "allowed_in": "Raman and infrared", "gruneisen_parameter": 1.8, "slope_cm-1_per_GPa": 4.3, "kinetic_energy_and_motion": "Se 48%, Ag 38%"}, {"frequency_cm-1": 150, "symmetry": "B", "allowed_in": "Raman and infrared", "gruneisen_parameter": 1.3, "slope_cm-1_per_GPa": 3.6, "kinetic_energy_and_motion": "Se 76%, Ag 15%"}, {"frequency_cm-1": 153, "symmetry": "A", "allowed_in": "Raman", "gruneisen_parameter": 1.5, "slope_cm-1_per_GPa": 4.2, "kinetic_energy_and_motion": "Se 100%"}, {"frequency_cm-1": 159, "symmetry": "A", "allowed_in": "Raman", "gruneisen_parameter": 1.5, "slope_cm-1_per_GPa": 4.5, "kinetic_energy_and_motion": "Se 100%"}, {"frequency_cm-1": 160, "symmetry": "E", "allowed_in": "Raman and infrared", "gruneisen_parameter": 2.0, "slope_cm-1_per_GPa": 5.9, "kinetic_energy_and_motion": "Se 68%, Ag 28%"}, {"frequency_cm-1": 162, "symmetry": "B", "allowed_in": "Raman and infrared", "gruneisen_parameter": 1.4, "slope_cm-1_per_GPa": 4.3, "kinetic_energy_and_motion": "Se 65%, Ag 25%"}, {"frequency_cm-1": 204, "symmetry": "A", "allowed_in": "Raman", "gruneisen_parameter": 1.16, "slope_cm-1_per_GPa": 4.3, "kinetic_energy_and_motion": "Se 100%"}, {"frequency_cm-1": 265, "symmetry": "E", "allowed_in": "Raman and infrared", "gruneisen_parameter": 1.19, "slope_cm-1_per_GPa": 5.8, "kinetic_energy_and_motion": "Ge 59%, Se 41%; stretches Ge–Se"}, {"frequency_cm-1": 265, "symmetry": "B", "allowed_in": "Raman and infrared", "gruneisen_parameter": 1.15, "slope_cm-1_per_GPa": 5.6, "kinetic_energy_and_motion": "Ge 57%, Se 42%; stretches Ge–Se"}, {"frequency_cm-1": 283, "symmetry": "B", "allowed_in": "Raman and infrared", "gruneisen_parameter": 1.72, "slope_cm-1_per_GPa": 8.9, "kinetic_energy_and_motion": "Mg 77%, Se 20%"}, {"frequency_cm-1": 287, "symmetry": "E", "allowed_in": "Raman and infrared", "gruneisen_parameter": 1.77, "slope_cm-1_per_GPa": 9.3, "kinetic_energy_and_motion": "Mg 79%, Se 20%"}], "bulk_modulus_GPa": 55, "percent_change_of_axes_for_1_percent_of_volume": {"a": 0.3, "c": 0.4}}, "ground_state": {"method": "r²SCAN+rVV10", "program": "dft", "energy_above_hull_meV_per_atom": 29, "magnetic_order": "none"}, "notes_on_the_results": {"notes": ["The line at 14 cm⁻¹ would turn imaginary within the range of volume, so its slope holds only close to the relaxed crystal.", "The lowest frequency is too near zero to tell whether the crystal would distort, since for such a vibration a real one under 20 cm⁻¹ can't be told from an imaginary one.", "A separate calculation of its harmonic spectrum, by frozen waves, found no imaginary mode at its own wavevectors."]}, "run_times": {"this_property": ["r²SCAN+rVV10 relaxation in a fixed cell, 7 runs (8 atoms, 200 k-points): from 6 s to 14 s (both of those: 3 steps) on 16 vCPUs (AMD EPYC), summing to 69 s.", "r²SCAN+rVV10 finite-difference Γ-point phonons with their ground state, 4 runs (8 atoms): from 83 s (128 k-points) to 5.3 min (432 k-points) on 16 vCPUs (AMD EPYC), summing to 13 min.", "Together these used 3.9 vCPU-hours."]}}